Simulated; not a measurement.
{"material": "Pm-3m TmAu(110) on Pbcn Mo₂C(010)", "family": "joints between two conductors", "design": {"substrate": "Mo2C", "film": "TmAu", "fit": 1}, "method": "One abrupt interface between two stoichiometric slabs in vacuum, at 0 K, with the film strained to the substrate. Indices are on the axes of each space group's standard setting. Each crystal was relaxed beforehand in r²SCAN+rVV10 in VASP. The learned potential PET-MAD ranked its faces and endings, and with D3 chose the arrangement, and but for magnetic metals and some other magnets set the film's thinning and inner displacements and each slab's far face, which DFT holds as they are. r²SCAN+rVV10 in our DFT code (PAW, 480 eV, dipole correction) relaxed up to 6 Å on each side of the interface, and the same atoms of each slab alone, for up to three pairs of endings. The values are those of the pair with the highest work of separation less the cost of its two cuts, which is the potential's less what the bare slabs gain in DFT.", "check_against_measurements": {"summary": "The works were compared with published values for 30 pairs. The 6 pairs of solid elements, whose values rest on estimated surface energies, were 0.27 J/m² off (root mean square), but the 24 of a metal on a carbide, nitride or boride, mostly measured as liquid drops and then raised by 28% (the median by which the solid metals' calculated surface energies exceed their liquids' measured surface tensions), were 1.3 J/m² too high on average, and their differences hardly beat predicting none (1.15 against 1.26 J/m²). The work functions of 41 faces, nearly all of elements, were 0.31 eV off, and 0.11 eV too low on average. Works between other compounds, and the distance, are unchecked. About a fifth of the library was added after this comparison: most of its magnets, ordered alloys and semimetals, every crystal of over 24 atoms, and those with Pr, Nd or a noble gas.", "properties": {"work of separation": {"bar": "missed, with an error in a change of 1.18 J/m², against a bar of 0.45 and 1.44 for predicting no change", "least_change_taken_as_resolved": "1.45 J/m²"}, "contact potential": {"bar": "missed, with an error in a change of 0.41 eV, against a bar of 0.30 and 0.82 for predicting no change", "least_change_taken_as_resolved": "0.45 eV"}}}, "known_limit": "Where our DFT code holds a lanthanide's 4f shell in the core, it uses pslibrary's PAW files with an added f projector. That projector was set by agreement with VASP, so a repeat in VASP isn't wholly independent.", "warnings": ["The 4f electrons of Tm are held in the core, as for a trivalent atom, by pslibrary's PAW files with an added f projector that was set by agreement with VASP.", "Nothing tests how far the two crystals would react in time, or whether this interface could be grown. Other faces, endings or oxygen contents can give very different values."], "caution": "Some of these results are doubtful; see the notes after them.", "substrate": {"formula": "Mo2C", "space_group": "Pbcn", "lattice_lengths_A": [4.721, 6.046, 5.207], "face": "(010)", "cells_in_the_ending": 1, "outer_planes_before_relaxing": "Mo₂C, Mo₂C at 1.5 Å", "on_the_relaxed_bare_face": "each element's outermost atom lies at a depth of 0.0 Å for C and 0.3 Å for Mo", "bare_work_function_eV": 4.21}, "film": {"formula": "TmAu", "space_group": "Pm-3m", "lattice_lengths_A": [3.51, 3.51, 3.51], "face": "(110)", "cells_in_the_ending": 1, "outer_planes_before_relaxing": "TmAu, TmAu at 2.5 Å", "on_the_relaxed_bare_face": "each element's outermost atom lies at a depth of 0.0 Å for Tm and 0.4 Å for Au", "note": "The lattice lengths are the unstrained crystal's, and the bare levels the strained film's.", "bare_work_function_eV": 3.58}, "fit": "3 cells of TmAu(110) on 2 of Mo₂C(010), with [1-10] along [100], in 49.2 Å² and 78 atoms; the film is strained by −1.1% and −4.9% in the plane and +3.1% along its normal", "values": {"work_of_separation_J_per_m2": 3.26, "shortest_distance_across_A": 2.26, "contact_potential_eV": -0.62}, "standard_errors": {"work_of_separation_J_per_m2": 0.02, "contact_potential_eV": 0.1, "shortest_distance_across_A": 0.03}, "definitions": {"work_of_separation_J_per_m2": "The energy to part the interface into two relaxed slabs, with the film still strained.", "shortest_distance_across_A": "The shortest distance between an atom of the substrate and one of the film.", "contact_potential_eV": "The film's work function less the substrate's, on the bare faces that join.", "standard_errors": "Rough allowances for tied endings, a field in a slab, charge in r²SCAN's bands or a semimetal's gap on the k-mesh. They aren't statistical, and leave out the method's own error."}, "search": ["the learned potential PET-MAD, with D3's dispersion, relaxed 32 placings of 2 pairs of endings, and has a work of separation of 3.08 J/m² for this one", "Mo₂C ends, before relaxing and in one cell of its face, in Mo₂C, Mo₂C at 1.5 Å", "TmAu ends, before relaxing and in one cell of its face, in TmAu, TmAu at 2.5 Å", "the potential has no spin, and was given Y in place of Tm"], "other_endings": ["in the same DFT with Mo₂C ending in another arrangement of the same planes, which ranks 0.05 J/m² behind: contact potential −0.83 eV and work of separation 3.22 J/m², with a bare work function of 4.41 eV for Mo₂C and Au–C nearest across (its joined cell's furthest atom, of Au, moved 0.86 Å; less sure, for a slab that may have changed form)", "another pair of endings ties with the first, in this ranking or in the potential's alone, so its values could have come first"], "bonding": "shortest distance across 2.26 Å (Tm–C, the film's atom first); contacts within 1.17 times their covalent radii and 0.7 Å of both atoms' shortest: Tm–C 6.1 per nm² at 2.26–2.57 Å, Tm–Mo 8.1 per nm² at 2.77–3.17 Å, Au–Mo 12.2 per nm² at 2.82–3.30 Å", "structure": {"cell_A": [[4.721, 0.0, 0.0], [0.0, 10.415, 0.0], [0.0, 0.0, 38.4]], "symbols": "C Mo Mo Mo Mo C C Mo Mo Mo Mo C C Mo Mo Mo Mo C C Mo Mo Mo Mo C C Mo Mo Mo Mo C C Mo Mo Mo Mo C C Mo Mo Mo Mo C C Mo Mo Mo Mo C Tm Au Tm Au Tm Au Tm Au Tm Au Tm Au Tm Au Tm Au Tm Au Tm Au Tm Au Tm Au Tm Au Tm Au Tm Au", "substrate_atoms": 48, "positions_from_the_learned_potential_A": [[2.36, 3.9, 7.35], [3.61, 0.24, 7.69], [1.11, 2.35, 7.69], [1.1, 4.79, 8.9], [3.62, 3.01, 8.9], [2.36, 1.3, 8.88], [0.0, 3.9, 10.48], [1.21, 2.18, 10.47], [3.51, 0.42, 10.48], [3.51, 3.02, 11.94], [1.21, 4.79, 11.94], [4.72, 1.3, 11.94], [2.36, 3.89, 13.47], [3.58, 0.43, 13.51], [1.15, 2.18, 13.51], [1.13, 4.77, 14.91], [3.57, 3.02, 14.94], [2.36, 1.3, 15.0], [4.69, 3.89, 16.55], [1.19, 2.19, 16.54], [3.53, 0.42, 16.54], [3.37, 2.9, 17.81], [1.25, 4.94, 17.77], [0.0, 1.31, 18.13], [2.36, 9.11, 7.35], [3.61, 5.45, 7.69], [1.11, 7.56, 7.69], [1.1, 10.0, 8.9], [3.62, 8.22, 8.9], [2.36, 6.5, 8.88], [0.0, 9.11, 10.48], [1.21, 7.38, 10.47], [3.51, 5.63, 10.48], [3.51, 8.22, 11.94], [1.21, 10.0, 11.94], [4.72, 6.51, 11.94], [2.36, 9.12, 13.47], [3.57, 5.62, 13.5], [1.15, 7.4, 13.49], [1.15, 10.0, 14.94], [3.59, 8.25, 14.91], [2.36, 6.51, 14.94], [0.03, 9.13, 16.55], [1.24, 7.43, 16.47], [3.48, 5.6, 16.46], [3.47, 8.08, 17.78], [1.35, 10.13, 17.81], [4.72, 6.51, 17.93], [0.01, 6.51, 31.05], [2.37, 8.24, 30.6], [2.37, 6.51, 28.16], [0.01, 8.24, 28.53], [0.02, 6.5, 25.57], [2.38, 8.24, 25.57], [2.37, 6.52, 22.92], [0.01, 8.27, 22.71], [0.0, 6.51, 20.22], [2.22, 8.37, 20.35], [0.01, 9.98, 31.05], [2.37, 1.3, 30.6], [2.37, 9.98, 28.16], [0.01, 1.3, 28.53], [0.02, 9.97, 25.57], [2.38, 1.29, 25.57], [2.35, 9.96, 23.01], [0.01, 1.31, 22.88], [4.49, 10.08, 20.14], [2.37, 1.31, 20.71], [0.01, 3.04, 31.05], [2.37, 4.77, 30.6], [2.37, 3.04, 28.16], [0.01, 4.77, 28.53], [0.02, 3.03, 25.57], [2.38, 4.76, 25.57], [2.4, 3.08, 23.0], [0.01, 4.76, 22.71], [0.24, 2.95, 20.13], [2.51, 4.67, 20.36]], "relaxed_positions_A": [[2.36, 3.9, 7.35], [3.61, 0.24, 7.69], [1.11, 2.35, 7.69], [1.1, 4.79, 8.9], [3.62, 3.01, 8.9], [2.36, 1.3, 8.88], [0.0, 3.9, 10.48], [1.21, 2.18, 10.47], [3.51, 0.42, 10.48], [3.51, 3.02, 11.94], [1.21, 4.79, 11.94], [4.72, 1.3, 11.94], [2.35, 3.9, 13.49], [3.57, 0.43, 13.5], [1.15, 2.18, 13.5], [1.11, 4.78, 14.92], [3.59, 3.02, 14.93], [2.36, 1.3, 15.01], [4.68, 3.89, 16.55], [1.19, 2.19, 16.56], [3.53, 0.42, 16.56], [3.37, 2.9, 17.82], [1.23, 4.9, 17.79], [0.0, 1.3, 18.15], [2.36, 9.11, 7.35], [3.61, 5.45, 7.69], [1.11, 7.56, 7.69], [1.1, 10.0, 8.9], [3.62, 8.22, 8.9], [2.36, 6.5, 8.88], [0.0, 9.11, 10.48], [1.21, 7.38, 10.47], [3.51, 5.63, 10.48], [3.51, 8.22, 11.94], [1.21, 10.0, 11.94], [4.72, 6.51, 11.94], [2.37, 9.12, 13.49], [3.56, 5.63, 13.49], [1.16, 7.39, 13.49], [1.13, 10.0, 14.93], [3.62, 8.24, 14.92], [2.36, 6.51, 14.97], [0.04, 9.13, 16.55], [1.24, 7.41, 16.5], [3.48, 5.61, 16.5], [3.49, 8.12, 17.79], [1.35, 10.12, 17.82], [4.72, 6.51, 17.96], [0.0, 6.52, 30.77], [2.36, 8.26, 30.33], [2.36, 6.52, 27.89], [0.0, 8.26, 28.25], [0.01, 6.51, 25.3], [2.37, 8.25, 25.3], [2.37, 6.51, 22.72], [0.03, 8.26, 22.79], [0.01, 6.51, 20.22], [2.17, 8.37, 20.27], [0.0, 9.99, 30.77], [2.36, 1.31, 30.33], [2.36, 9.99, 27.89], [0.0, 1.31, 28.25], [0.01, 9.98, 25.3], [2.37, 1.31, 25.3], [2.34, 9.96, 22.79], [0.01, 1.31, 22.82], [4.48, 10.06, 20.09], [2.36, 1.31, 20.52], [0.0, 3.05, 30.77], [2.36, 4.79, 30.33], [2.36, 3.05, 27.89], [0.0, 4.79, 28.25], [0.01, 3.04, 25.3], [2.37, 4.78, 25.3], [2.4, 3.06, 22.79], [-0.02, 4.77, 22.79], [0.25, 2.97, 20.09], [2.56, 4.66, 20.26]], "largest_force_eV_per_A": 0.043}, "notes_on_the_results": {"warnings": ["In the joined cell, through much of the slab of TmAu, some distances between neighbours have changed by about 0.3 Å beyond any strain, so it may no longer have the structure that is named."]}, "run_times": ["structure search with the learned potential PET-MAD and D3 (78 atoms): 188 s on 16 vCPUs (Intel Xeon).", "r²SCAN+rVV10 relaxation of a slab in our DFT code, 5 runs (30 to 78 atoms): 73 to 241 s each on 16 vCPUs (AMD EPYC, Intel Xeon).", "r²SCAN+rVV10 single point of a slab in our DFT code, 5 runs (30 to 78 atoms): 54 to 330 s each on 16 vCPUs (Intel Xeon)."]}